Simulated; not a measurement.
{"formula": "TlAuSe", "space_group": "Pmma", "property": "spin–orbit splittings at the band edges", "method": {"name": "r²SCAN with spin–orbit coupling", "program": "dft", "known_error": "In our tests on 11 semiconductors with no atom heavier than tellurium, r²SCAN's split-off energies were typically 5% under the measured ones (in Carrier and Wei, arXiv:cond-mat/0403409), while its gaps are usually too narrow, and its spin splittings have had only one test against measurement (Sakano et al., arXiv:1205.3005)."}, "notes": ["The bands, and so the gap, were made self-consistent with spin–orbit coupling, with no atom moved.", "The crystal has an inversion, which with time reversal keeps every level twofold, so no band's spins are split.", "Coordinates of k are in the reciprocal axes of the conventional cell.", "The remaining notes are on the crystal's structure and ground state.", "The ground state's two gaps alone don't show whether spin–orbit coupling has inverted the bands.", "Without spin–orbit coupling, a narrow gap in r²SCAN+rVV10 of a compound of Sb, Te, Hg or Tl can be too wide as well as too narrow.", "With spin–orbit coupling a gap in r²SCAN+rVV10 is usually too narrow, unless the bands are inverted, so it needn't be nearer the real one than the gap without."], "caution": "Some of these results are doubtful; see the notes after them.", "values": {"r²SCAN_gap_without_the_coupling_eV": 0.26, "r²SCAN_gap_with_the_coupling_eV": 0.11, "valence_top_at": "zone-boundary point k = (0, 0, 0.5)", "conduction_bottom_at": "near k = (0, 0.5, 0.11)", "valence_spin_splitting_meV": 0, "valence_spin_splitting_coefficient_α_eV_Å": 0, "conduction_spin_splitting_meV": 0, "conduction_spin_splitting_coefficient_α_eV_Å": 0}, "structure": {"cell": {"a": 6.307, "b": 4.497, "c": 5.757}, "sites": [["Tl", "2e", 0.25, 0, 0.2819], ["Au", "2b", 0, 0.5, 0], ["Se", "2f", 0.25, 0.5, 0.6755]], "relaxed_in": "r²SCAN+rVV10", "starting_structure": "a calculated one from the Open Quantum Materials Database"}, "ground_state": {"method": "r²SCAN+rVV10", "program": "dft", "energy_above_hull_meV_per_atom": 14, "magnetic_order": "none"}, "notes_on_the_results": {"notes": ["In so narrow a gap the coupling may have inverted the bands, which this calculation doesn't check.", "Without the coupling, neither edge is a threefold level that lies clear of the other bands, so no split-off energy is given.", "The remaining notes are on the crystal's structure and ground state.", "Learned potentials relaxed some other structures of this formula and put them higher, and DFT didn't calculate them, so one may still be lower."]}, "run_times": {"this_property": ["r²SCAN single point, 2 runs (6 atoms): 7 s (60 k-points) and 14 s (240 k-points) on 4 vCPUs (Intel Xeon).", "r²SCAN single point with band energies, 4 runs (6 atoms, 144 k-points): from 11 s (bands at 7 k-points) to 17 s (bands at 29 k-points) on 4 vCPUs (Intel Xeon), summing to 57 s.", "r²SCAN+SOC single point with band energies (6 atoms, 96 k-points, with a search for the band edges over many further k-points): 8 s on 16 vCPUs (AMD EPYC).", "Together these used 7.3 vCPU-minutes."]}}